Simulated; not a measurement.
{"formula": "SrAu12Al6", "space_group": "R-3m", "property": "Mössbauer parameters", "of": {"nucleus": "197Au"}, "method": {"name": "r²SCAN", "program": "dft", "known_error": "Those of linear gold(I) were 11 to 38% too small, and those of square-planar gold(III) up to 1.9 mm/s off, most of all where the measured one is near zero."}, "notes": ["Spin–orbit coupling is left out, which can move the gradients at and beside Au. In our tests it moved some heavy elements' by next to nothing, and Bi's in Bi₂Se₃ by over half.", "The line was fitted to shifts from −1.47 to +2.45 mm/s, so one outside that range may be further off."], "structure": {"cell": {"a": 11.803, "c": 8.855}, "sites": [["Sr", "3a", 0, 0, 0], ["Au", "18g", 0.3811, 0, 0.5], ["Au", "18h", 0.0844, 0.9156, 0.3038], ["Al", "18h", 0.1375, 0.8625, 0.5841]], "relaxed_in": "r²SCAN", "starting_structure": "a calculated one from the Alexandria database"}, "values": {"sites": {"Au1": {"isomer_shift_mm_per_s": null, "quadrupole_splitting_mm_per_s": 0.86, "Vzz_1e21_V_per_m2": 7.54, "asymmetry": 0.71, "Vzz_axis": "at 64° to its shortest bond (to Al)"}, "Au2": {"isomer_shift_mm_per_s": null, "quadrupole_splitting_mm_per_s": 1.76, "Vzz_1e21_V_per_m2": 16.5, "asymmetry": 0.15, "Vzz_axis": "towards a neighbouring Al"}}}, "ground_state": {"method": "r²SCAN", "program": "dft", "energy_above_hull_meV_per_atom": 63, "magnetic_order": "none"}, "notes_on_the_results": {"notes": ["The parameters are for atoms at rest. Velocities are for the γ ray of 77.3 keV. The splitting has the sign of eQVzz, for the ground level's tabulated quadrupole moment Q of +547 mb (Stone, IAEA, INDC(NDS)-0833, 2021). A site's number counts its element's sites in the structure's order.", "At Au1 the isomer shift comes out as +3.08 mm/s.", "At Au2 the isomer shift comes out as +3.24 mm/s.", "By Löwdin's projections in the DFT code, Au1's d orbitals hold 9.64 electrons, and dxy + dx²−y² − (dxz + dyz)/2 − dz² is −0.01, with z along the axis of Vzz; Au2's d orbitals hold 9.67 electrons, and dxy + dx²−y² − (dxz + dyz)/2 − dz² is −0.02, with z along the axis of Vzz. These counts move charge from anions to cations, so they compare only between sites with like neighbours, and to about 0.03 electron. A positive imbalance makes Vzz more positive, but uneven p orbitals, which aren't counted, often outweigh it.", "The isomer shift is against a source in Pt, from the density at the nucleus by a straight line that is fitted to the measured shifts of 12 sites. It misses those by nearly a fifth of their range, so the shift isn't given as a value."]}, "run_times": {"this_property": ["r²SCAN single point with electric field gradients (19 atoms, 9×9×9 k-mesh): 2.9 min on 4 vCPUs (Intel Xeon).", "r²SCAN single point with electric field gradients on a coarser k-mesh as a check (19 atoms, 7×7×7 k-mesh): 80 s on 4 vCPUs (Intel Xeon).", "r²SCAN single point (19 atoms, 7×7×7 k-mesh): 34 s on 16 vCPUs (Intel Xeon).", "Together these used 26 vCPU-minutes."]}}